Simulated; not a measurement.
{"formula": "PbSO4", "space_group": "Pnma", "property": "relaxed structure and ground state", "method": {"name": "r²SCANh", "program": "dft", "in_general": "The crystal is relaxed with density functional theory in a plane-wave PAW code, using r²SCANh, a hybrid of r²SCAN with a tenth of exact exchange, with spin. DFT starts from a learned potential's guess (PET-MAD or PET-OMat) where that lies near the starting structure, and from the starting structure too where the guess goes far. A few collinear magnetic orders are tried wherever a moment survives, and the relaxation keeps the starting symmetry unless such an order lowers it. All this is at 0 K, for perfectly ordered crystals, without zero-point energy, spin–orbit coupling, a Hubbard U or long-range dispersion forces. Here r²SCAN relaxes each crystal first and searches its magnetic orders. r²SCANh then relaxes it again on a coarser k-mesh, and its energy is corrected to the usual mesh by the change that r²SCAN shows between the two. That leaves an error of about 2 meV per atom in an insulator, and up to 20 in a metal. Where both functionals give a crystal no moments and a gap of over 0.15 eV, and r²SCAN shows that the coarser mesh displaces its structure, that is corrected in the same way.", "caveats": ["Spin–orbit coupling, which is left out, may narrow this gap. In our tests on 186 insulators with lead, pooled over methods from PBE and r²SCAN to hybrids and G₀W₀, it took 0.3 eV off the gap in the median, and up to 1.4."]}, "structure": {"cell": {"a": 8.446, "b": 5.412, "c": 6.973}, "sites": [["Pb", "4c", 0.1931, 0.25, 0.1703], ["S", "4c", 0.0652, 0.25, 0.6817], ["O", "4c", 0.1952, 0.25, 0.5402], ["O", "4c", 0.4092, 0.25, 0.9082], ["O", "8d", 0.0819, 0.027, 0.8047]], "relaxed_in": "r²SCANh", "starting_structure": "a measured one from the Crystallography Open Database", "before_relaxation": {"space_group": "Pnma", "cell": {"a": 8.48, "b": 5.398, "c": 6.958}, "sites": [["Pb", "4c", 0.1878, 0.25, 0.1672], ["S", "4c", 0.0638, 0.25, 0.6837], ["O", "4c", 0.1928, 0.25, 0.5474], ["O", "4c", 0.4079, 0.25, 0.9047], ["O", "8d", 0.0809, 0.0253, 0.809]]}}, "values": {"volume_Å3_per_atom": 13.28, "density_g_per_cm3": 6.32, "formation_energy_eV_per_atom": -1.594, "band_gap_eV": 5.5, "least_direct_gap_eV": 5.78, "magnetic_order": "none"}, "measured": ["Measured at an unlisted temperature: a = 8.480 Å, b = 5.398 Å and c = 6.958 Å (Antao, American Mineralogist, 2012; COD 9015524). The relaxed volume is 0.1% larger. In the measured cell, the relaxed fractional coordinates put every atom within 0.06 Å of its measured place."], "notes_on_the_results": {"notes": ["Relaxed PbSO₄: space group Pnma, 24 atoms in the primitive cell, 13.28 Å³ per atom, 6.32 g/cm³", "Neighbours: Pb has 10 O at 2.58 to 3.01 Å [2 more O at 3.29 Å]. S has 4 O (1 at 1.46, 1 at 1.48 and 2 at 1.49 Å). O1 has 1 S at 1.48 Å and 3 Pb (1 at 2.58 and 2 at 3.01 Å). O2 has 1 S at 1.46 Å and 1 Pb at 2.58 Å (S–O–Pb 160°). O3 has 1 S at 1.49 Å and 3 Pb (1 at 2.60, 1 at 2.77 and 1 at 2.97 Å).", "Formation energy: −1.594 eV per atom, from fcc Pb (space group Fm-3m), orthorhombic S₈ (space group Fddd) and O₂ molecules.", "Magnetism: no moments.", "r²SCAN had relaxed the crystal to 13.33 Å³ per atom.", "Band gap (r²SCANh): 5.50 eV, indirect, from a point near k = (0, 0.22, 0) to the zone-boundary point k = (0, 0.5, 0.5). The least direct gap is 5.78 eV, at the zone-boundary point k = (0, 0.5, 0.5). Spin–orbit coupling, which is left out, may narrow this gap. In our tests on 186 insulators with lead, pooled over methods from PBE and r²SCAN to hybrids and G₀W₀, it took 0.3 eV off the gap in the median, and up to 1.4. On this structure r²SCAN's gap is 4.71 eV, and its least direct gap is 4.96 eV. Here k is in the reciprocal axes of the conventional cell."]}, "run_times": {"this_calculation": ["r²SCAN single point, 3 runs (24 atoms): from 12 s (12 k-points) to 35 s (36 k-points, spin-polarised) on 4 vCPUs (AMD EPYC), summing to 63 s.", "r²SCAN relaxation, 2 runs (24 atoms): 10 s (120 k-points, 2 steps) and 30 s (36 k-points, 10 steps) on 16 vCPUs (AMD EPYC).", "r²SCANh relaxation (24 atoms, 12 k-points, 9 steps): 2.9 min on 16 vCPUs (AMD EPYC).", "r²SCAN single point with band energies, 2 runs (24 atoms, 36 k-points): 6 s (bands at 57 k-points) and 10 s (bands at 24 k-points) on 16 vCPUs.", "r²SCANh single point with band energies (24 atoms, 24 k-points, bands at 3 k-points): 50 s on 16 vCPUs (AMD EPYC).", "Together these used 79 vCPU-minutes."]}}